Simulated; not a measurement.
{"formula": "HgNi2I6", "space_group": "P-31m", "property": "band gap", "method": {"name": "HSE06, without phonons or spin–orbit coupling, but for the values that name the coupling", "program": "dft", "known_error": "In our tests on 44 magnetic insulators of 3d metals, HSE06 missed the measured gap, mostly an edge of absorption, by 0.7 eV on average, and was usually too wide."}, "notes": ["Whether the gap is direct is judged in the zone of the magnetic cell, which is twice as large as the crystal's primitive cell and folds its bands.", "That is with the moments along c, and is only an estimate, since a magnet's band edges may be other states in the two methods.", "The remaining notes are on the crystal's structure and ground state.", "r²SCAN+U+rVV10 can choose the wrong magnetic order, or give one to a crystal that really has none."], "caution": "The crystal's structure or ground state is in some doubt; see the notes after the results.", "values": {"band_gap_eV": 2.23, "gap_type": "indirect", "least_direct_gap_eV": 2.33, "band_gap_with_spin_orbit_eV": 1.94, "sizes_of_the_largest_moments_within_atomic_spheres_μB": {"Ni": 1.56}}, "structure": {"cell": {"a": 7.049, "c": 6.754}, "sites": [["Hg", "1a", 0, 0, 0], ["Ni", "2c", "1/3", "2/3", 0], ["I", "6k", 0.3567, 0, 0.238]], "relaxed_in": "r²SCAN+U+rVV10 (U = 2.4 eV on Ni)", "starting_structure": "a calculated one from the Alexandria database"}, "ground_state": {"method": "r²SCAN+U+rVV10", "program": "dft", "energy_above_hull_meV_per_atom": 31, "band_gap_eV": 1.65, "band_gap_with_spin_orbit_eV": 1.37, "magnetic_order": "antiferromagnetic"}, "notes_on_the_results": {"notes": ["The gap with spin–orbit coupling is HSE06's, less the 0.29 eV that the coupling takes from the gap in r²SCAN+U+rVV10 on this structure.", "The remaining notes are on the crystal's structure and ground state.", "The ground state's band edges weren't searched for again with spin–orbit coupling, so its gap with that may be too wide."]}, "run_times": {"this_property": ["HSE06 single point with band energies (18 atoms, 18 k-points, bands at 8 k-points, spin-polarised): 1.9 min on 32 vCPUs (Intel Xeon)."]}}